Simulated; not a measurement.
{"formula": "C10H12N6O4S2", "space_group": "P-1", "property": "relaxed structure and formation energy", "method": {"name": "r²SCAN+rVV10", "program": "dft", "known_error": "On molecular and organic crystals with hydrogen in our tests, none with a Hubbard U, it put 14 formation energies 0.1 eV per atom below their measured enthalpies, and made volumes 5% too small, on average. Its competing phases and elements may have used any of our builds. Put on one zero, their energies agreed within 0.13 meV per atom in nine of ten, but about one magnetic run in fifty ended in another state."}, "notes": ["The hull is built from a list of measured and predicted phases of these elements, in the same method. Most of those were relaxed by a learned potential and then loosely by DFT, which in a few left the potential's cell as it was.", "The formation energy leaves out zero-point energy, which matters with so much hydrogen, and in our tests those of compounds rich in N–H bonds lay 0.06 to 0.19 eV per atom below their measured enthalpies.", "The cohesive energy is relative to free atoms, and not to free molecules.", "An organic compound can lie far above the hull and still keep, since its bonds change only over high barriers.", "The groups are judged by their atoms' distances, and leave out bonds to metals.", "A label such as C1 counts that element's sites, in the structure's order.", "The formation energy is relative to graphite, H₂ molecules, O₂ molecules, N₂ molecules and orthorhombic S₈.", "Our list of phases has no other structure of this formula, so none was compared.", "In a crystal of molecules, the gap in r²SCAN+rVV10 was typically 35 to 45% narrower than by G₀W₀ in our tests."], "values": {"formation_energy_eV_per_atom": -0.256, "energy_above_hull_meV_per_atom": 220, "cohesive_energy_eV_per_atom": 4.71, "band_gap_eV": 3.55, "gap_is_direct": false, "least_direct_gap_eV": 3.57, "density_g_per_cm3": 1.68, "volume_Å3_per_atom": 10.02, "magnetic_order": "none", "covalent_groups_of_non_metals_per_formula_unit": {"C6H6N2O": 1, "C4H6N4O3S2": 1}, "dimensions_of_bonding": 0, "is_polar": false, "nearest_neighbours_Å": {"H–N": 1.01, "C–H": 1.08, "C–O": 1.23, "C–N": 1.3, "C–C": 1.39, "O–S": 1.43, "C–S": 1.73}, "neighbours": {"C1 and C8": "1 H at 1.08 Å, 1 N at 1.33 to 1.34 Å and 1 C at 1.39 to 1.40 Å (N–C–C 123 to 124°)", "C2 and C5": "1 H at 1.08 to 1.09 Å and 2 C at 1.39 Å (C–C–C 119°)", "C3": "1 N at 1.30 Å and 2 S at 1.74 and 1.77 Å", "C4": "2 N at 1.32 and 1.35 Å (121° apart) and 1 S at 1.73 Å", "C6 and C10": "1 O at 1.23 to 1.25 Å, 1 N at 1.33 to 1.37 Å and 1 C at 1.49 Å", "C7": "3 H at 1.09 Å and 1 C at 1.49 Å", "C9": "3 C (1 at 1.39, 1 at 1.40 and 1 at 1.49 Å)", "H1, H2, H6, H7, H8, H10 and H11": "1 C at 1.08 to 1.09 Å", "H3 and H5": "1 N at 1.02 Å, facing 1 O at 1.84 to 1.89 Å (N–H···O 157 to 177°)", "H4 and H12": "1 N at 1.03 to 1.05 Å, facing 1 N at 1.77 to 1.89 Å (N–H···N 157 to 176°)", "H9": "1 N at 1.01 Å, facing 1 O at 2.13 Å (N–H···O 152°)", "O1 and O2": "1 C at 1.23 to 1.25 Å", "O3 and O4": "1 S at 1.43 to 1.44 Å", "N1 and N3": "1 C at 1.30 to 1.32 Å and 1 N at 1.35 Å (C–N–N 112 to 113°)", "N2": "2 C at 1.33 and 1.34 Å (118° apart)", "N4": "2 H at 1.02 and 1.03 Å (124° apart) and 1 S at 1.59 Å", "N5": "2 H at 1.01 and 1.02 Å (118° apart) and 1 C at 1.33 Å", "N6": "1 H at 1.05 Å and 2 C at 1.35 and 1.37 Å (C–N–C 123°)", "S1": "2 C at 1.73 and 1.74 Å (85° apart)", "S2": "2 O at 1.43 and 1.44 Å, 1 N at 1.59 Å and 1 C at 1.77 Å"}, "lowest_mixture_of_other_formulas": [{"formula": "NH4CH2O2N", "space_group": "Ibam", "share_of_atoms": 0.277, "formation_energy_eV_per_atom": -0.731, "structure_is_from": "the Materials Project"}, {"formula": "C", "share_of_atoms": 0.269}, {"formula": "(NH4)2SO4", "space_group": "Pna2_1", "share_of_atoms": 0.252, "formation_energy_eV_per_atom": -0.92, "structure_is_from": "the Materials Project"}, {"formula": "(NH4)2S5", "space_group": "P2_1/c", "share_of_atoms": 0.126, "formation_energy_eV_per_atom": -0.3, "structure_is_from": "the Materials Project"}, {"formula": "N2", "space_group": "P4_2/mnm", "share_of_atoms": 0.076, "formation_energy_eV_per_atom": -0.047, "structure_is_from": "the Materials Project"}], "energy_above_that_mixture_meV_per_atom": 220}, "structure": {"cell": {"a": 5.069, "b": 10.7, "c": 13.437, "alpha": 70.3, "beta": 87.66, "gamma": 83.18}, "sites": [["C", "2i", 0.0118, 0.2285, 0.2075], ["C", "2i", 0.0946, 0.0933, 0.2551], ["C", "2i", 0.0986, 0.5685, 0.3045], ["C", "2i", 0.2321, 0.3741, 0.586], ["C", "2i", 0.3119, 0.0364, 0.213], ["C", "2i", 0.3244, 0.9335, 0.9265], ["C", "2i", 0.3751, 0.8384, 0.5468], ["C", "2i", 0.3407, 0.251, 0.083], ["C", "2i", 0.4395, 0.1163, 0.1247], ["C", "2i", 0.4149, 0.199, 0.5224], ["H", "2i", 0.0105, 0.9662, 0.6768], ["H", "2i", 0.156, 0.7224, 0.7621], ["H", "2i", 0.1081, 0.0979, 0.9409], ["H", "2i", 0.1424, 0.4903, 0.0981], ["H", "2i", 0.1632, 0.6688, 0.0535], ["H", "2i", 0.2334, 0.765, 0.5743], ["H", "2i", 0.2733, 0.9367, 0.5045], ["H", "2i", 0.3829, 0.9315, 0.2498], ["H", "2i", 0.3931, 0.1316, 0.8631], ["H", "2i", 0.4717, 0.8467, 0.6152], ["H", "2i", 0.4351, 0.3163, 0.0144], ["H", "2i", 0.451, 0.6121, 0.5159], ["O", "2i", 0.1834, 0.8536, 0.9884], ["O", "2i", 0.2515, 0.1257, 0.5725], ["O", "2i", 0.4925, 0.6716, 0.1978], ["O", "2i", 0.4831, 0.4236, 0.2533], ["N", "2i", 0.0323, 0.5314, 0.6458], ["N", "2i", 0.132, 0.3064, 0.1226], ["N", "2i", 0.2235, 0.4989, 0.5829], ["N", "2i", 0.2158, 0.5739, 0.1035], ["N", "2i", 0.2686, 0.0651, 0.9038], ["N", "2i", 0.4133, 0.3243, 0.5281], ["S", "2i", -0.0014, 0.2853, 0.6682], ["S", "2i", 0.3524, 0.5568, 0.2122]], "relaxed_in": "r²SCAN+rVV10", "before_relaxation": {"source": "a measured one from the Crystallography Open Database", "space_group": "P-1", "cell": {"a": 5.148, "b": 10.815, "c": 14.26, "alpha": 69.8, "beta": 85.46, "gamma": 81.89}, "sites": [["C", "2i", 0.0195, 0.2322, 0.2058], ["C", "2i", 0.0864, 0.0979, 0.2438], ["C", "2i", 0.0966, 0.5737, 0.3074], ["C", "2i", 0.2357, 0.3725, 0.5871], ["C", "2i", 0.3006, 0.0412, 0.2017], ["C", "2i", 0.3261, 0.9314, 0.928], ["C", "2i", 0.3385, 0.8379, 0.5352], ["C", "2i", 0.3526, 0.2547, 0.0894], ["C", "2i", 0.4382, 0.1198, 0.1226], ["C", "2i", 0.4479, 0.195, 0.5328], ["H", "2i", 0.0103, 0.9543, 0.7031], ["H", "2i", 0.1227, 0.7297, 0.7649], ["H", "2i", 0.14, 0.089, 0.934], ["H", "2i", 0.172, 0.514, 0.115], ["H", "2i", 0.18, 0.655, 0.082], ["H", "2i", 0.2171, 0.7731, 0.5523], ["H", "2i", 0.2479, 0.9243, 0.502], ["H", "2i", 0.3511, 0.9501, 0.227], ["H", "2i", 0.375, 0.116, 0.872], ["H", "2i", 0.4133, 0.8373, 0.5949], ["H", "2i", 0.4449, 0.309, 0.036], ["H", "2i", 0.472, 0.63, 0.494], ["O", "2i", 0.187, 0.8528, 0.9877], ["O", "2i", 0.303, 0.1179, 0.5851], ["O", "2i", 0.4729, 0.6824, 0.2012], ["O", "2i", 0.4925, 0.437, 0.2546], ["N", "2i", 0.0204, 0.5284, 0.6423], ["N", "2i", 0.1488, 0.3116, 0.1285], ["N", "2i", 0.2184, 0.4964, 0.5809], ["N", "2i", 0.2177, 0.5792, 0.1183], ["N", "2i", 0.273, 0.0609, 0.9069], ["N", "2i", 0.4226, 0.3215, 0.5326], ["S", "2i", 0.0163, 0.281, 0.6704], ["S", "2i", 0.3508, 0.5657, 0.2174]]}}, "measured": ["The calculation began from the structure of COD 1545835 (Bolla and Nangia, IUCrJ, 2016, doi:10.1107/S2052252516000543)."], "notes_on_the_results": {"notes": ["DFT reaches this structure both by itself and after a learned potential has taken the relaxation's first steps. No distortion of lower symmetry was looked for, except any that an order of spins or orbitals brings, so the crystal may be unstable against one.", "Its volume ends 8% smaller than in the measured structure from which it began. The calculation leaves out thermal and zero-point expansion.", "The strongest bonds, judged by their lengths, form separate C₄H₆O₃N₄S₂ and C₆H₆ON₂ groups, and the shortest contact between those is H–N at 1.77 Å. That joins two of one kind of part, and not parts of different kinds. Between atoms other than H it is N–N at 2.81 Å.", "No moments survive from a start with parallel spins.", "The band gap is indirect, from a point near k = (0.21, −0.33, 0.22) to a point near k = (0.5, 0.22, 0.26). The least direct gap lies at a point near k = (0.5, 0.12, 0.29). Here k is in the reciprocal axes of the conventional cell."]}, "run_times": {"relaxation_and_ground_state": ["The learned potential PET-MAD, first guess at the structure, which DFT may not use (68 atoms): 89 s on 4 vCPUs (AMD EPYC).", "r²SCAN+rVV10 single point, 2 runs (68 atoms, 16 k-points, spin-polarised): 33 s each on 16 vCPUs (Intel Xeon).", "r²SCAN+rVV10 relaxation, 5 runs (68 atoms): from 22 s (12 k-points, 2 steps) to 3.7 min (16 k-points, 28 steps) on 16 vCPUs, summing to 5.7 min.", "r²SCAN+rVV10 single point with band energies, 3 runs (68 atoms, 16 k-points): from 22 s (bands at 17 k-points) to 51 s (bands at 85 k-points) on 16 vCPUs (Intel Xeon), summing to 2.0 min.", "Together these used 2.5 vCPU-hours."]}}